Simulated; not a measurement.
{"formula": "BaRhO3", "space_group": "R-3m", "property": "plasma frequency and Fermi velocity", "method": {"name": "r²SCAN", "program": "The DFT code and BoltzTraP2 26.3.1", "known_error": "In our tests on 28 metals, its plasma frequencies missed the measured ones by 13% in the median and were mostly too high, most of all in the magnets Fe and FeSn, at 1.7 and 2.6 times the measured."}, "notes": ["BoltzTraP2 interpolated the bands from 826 irreducible k-points. The sums over the Fermi surface are at 300 K, without spin–orbit coupling. The plasma frequency is Drude's, unscreened. All electrons are taken to have one mean free path λ, which isn't calculated. Correlations that make electrons heavier are left out.", "These are the figures of the magnetic order that is given, and can change much with that order.", "The remaining notes are on the crystal's structure and ground state.", "Without a U, r²SCAN can turn an insulating oxide or halide with moments into a metal.", "r²SCAN can give a metal moments that are too large, or that the real one lacks, and can choose the wrong order."], "caution": "Some of these results are doubtful; see the notes after them.", "structure": {"cell": {"a": 5.745, "c": 22.009}, "sites": [["Ba", "3a", 0, 0, 0], ["Ba", "6c", 0, 0, 0.2217], ["Rh", "3b", 0, 0, 0.5], ["Rh", "6c", 0, 0, 0.3828], ["O", "9e", 0.5, 0, 0], ["O", "18h", 0.1537, 0.8463, 0.5593]], "relaxed_in": "r²SCAN", "starting_structure": "a calculated one from the Alexandria database"}, "values": {"plasma_frequency_eV": 1.0, "rms_fermi_velocity_1e5_m_per_s": 1.47, "resistivity_times_mean_free_path_1e-16_ohm_m2": 82.7, "lowest_plasma_frequency_eV": 0.72, "highest_plasma_frequency_eV": 1.41, "resistivity_times_mean_free_path_along_best_axis_1e-16_ohm_m2": 50.7, "resistivity_times_mean_free_path_along_worst_axis_1e-16_ohm_m2": 121, "spin_polarisation_of_current_percent": -100}, "ground_state": {"method": "r²SCAN", "program": "dft", "energy_above_hull_meV_per_atom": 7, "magnetic_order": "ferromagnetic"}, "notes_on_the_results": {"notes": ["The plasma frequency is 0.72 eV in the ab plane and 1.41 along c, with a root mean square of 1.00.", "The resistivity times λ is 121 × 10⁻¹⁶ Ω m² in the ab plane and 50.7 along c, with a harmonic mean of 82.7.", "The mean plasma frequency is 0.01 eV for the majority spin and 1.00 eV for the minority spin, which add in squares. In these sums the two spins have 0.00 and 0.25 states per eV and atom. With one relaxation time, the current's spin polarisation is 100%, in favour of the minority spin.", "In this method it has few carriers, whose number rests on a slight overlap of the bands, so these figures are only rough.", "The remaining notes are on the crystal's structure and ground state.", "The crystal lies 7 meV per atom above another structure of this formula, one from our own calculations in space group Pnma.", "The Rh ions lie on a symmetry axis and, by a rough count from the net moment, may have their d level partly filled, and no run started from a Jahn–Teller distortion that alternates from ion to ion. So r²SCAN could have missed a gap that needs such a distortion, or an order of the orbitals or charges.", "The ground state leaves out spin–orbit coupling, which is strong on Rh, and can change or remove the moments, and with them the order and any gap."]}, "run_times": {"this_property": ["r²SCAN single point with band energies, 6 runs (15 atoms, 784 k-points, spin-polarised): from 39 s (bands at 40 k-points) to 99 s (bands at 320 k-points) on 16 vCPUs (Intel Xeon), summing to 6.2 min.", "BoltzTraP2, band interpolation and Boltzmann transport, 3 runs (15 atoms, 9 bands): from 3 s (40 irreducible k-points) to 6 s (826 irreducible k-points) on 4 vCPUs (AMD EPYC), summing to 12 s.", "Together these used 1.7 vCPU-hours."]}}